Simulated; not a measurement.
{"material": "amorphous SiO₂/largely crystalline HfO₂ with an oxide layer of 75% Ce and 25% Tc", "family": "dipole layers between amorphous silica and largely crystalline hafnia", "design": {"dopant": "Ce", "codopant": "Tc", "share": 25}, "added_cations_1e14_per_cm2": {"Ce": 5.44, "Tc": 1.81}, "method": "Learned potentials made this structure. NEP89 quenched the two films, and PET-MAD relaxed them, and then, with every mass set to 25 u, melted the middle of the stack at 5000 K, held it at 3200 K for 4.5 ps, cooled it to 1400 K in 9 ps and then to 100 K, and relaxed it. r²SCAN at 500 eV (PAW, Γ point, dipole correction) then relaxed it for up to 12 steps, towards 0.12 eV/Å. Atoms tagged 0 stayed where the potentials put them, and those tagged 2 moved as one body. The undoped stacks' and crystalline oxides' values were calculated beforehand in the DFT code, with the same PAW files. A threshold shift is the vacuum step of a blank, which is the same stack with a layer of HfO₂, less this stack's. In trials with Tc alone, no chain of bonds joined the silica to the hafnia in 8 of 11 cells. The shift of such a cell is that of two separate faces with the oxide between them, and not of a bonded gate stack.", "check_against_measurements": "This method missed its check: for six elements, differences between mean shifts were 0.32 V off, where 0.25 was allowed and predicting no change gives 0.44. That supports a large change's direction, and not its size. The other quantities are unchecked. No measured shift was compared for Ce. No measured shift was compared for Tc.", "limits": "There is no silicon channel, gate metal or fixed charge, and the layer was put at the interface by hand. The potentials have no explicit long-range electrostatics. PET-MAD's energies favour large dipoles more than r²SCAN's do, so it probably exaggerates differences between layers. The slab's free faces can set its gap. The melt's height is fixed by an assumed volume for each oxide, which the added thickness mostly repeats.", "note": "This is one small glass. Its step scatters from glass to glass by 0.6 to 1.2 V, depending on the layer, so only the mean of many is a prediction. A state's shares are as the DFT code divides it among the atoms, and another division would give other shares.", "zero_of_the_shifts": "The blank only adds HfO₂ to HfO₂, which should shift nothing, yet its vacuum step lies 0.26 ± 0.05 V from that of the stack with no layer, for an unknown cause. So the zero of these shifts is unsure by about that much, and those from the blank were mostly more negative than the measured ones.", "threshold_shift_of_all_cells_V": {"mean": -0.52, "standard_error": 0.061, "cells": 114, "mean_from_the_stack_with_no_layer": -0.253}, "r2SCAN": {"vacuum_step_hafnia_less_silica_eV": -1.179, "slab_gap_eV": 1.119, "highest_filled_state_shares": {"O": 0.94, "Si": 0.0, "Hf": 0.05, "Tc": 0.0, "Ce": 0.01}, "lowest_empty_state_shares": {"O": 0.4, "Si": 0.01, "Hf": 0.0, "Tc": 0.46, "Ce": 0.13}, "threshold_shift_V": -0.461, "largest_force_left_eV_per_angstrom": 0.28, "dopants": {"Ce": {"effective_coordination_number": 4.91, "oxygen_bond_angstrom": 2.225, "share_of_its_oxygens_on_Si": 0.2, "share_of_its_oxygens_on_Hf": 0.6}, "Tc": {"effective_coordination_number": 4.08, "oxygen_bond_angstrom": 1.737, "share_of_its_oxygens_on_Si": 0.22, "share_of_its_oxygens_on_Hf": 0.11}}, "Si_O_Si_bridges": 44, "oxygens_on_one_Si": 8, "O_O_bonds": 0}, "HSE06_on_that_structure": {"vacuum_step_hafnia_less_silica_eV": -1.23, "slab_gap_eV": 2.001}, "structure_from_the_learned_potentials": {"cell_angstrom": [10.5, 10.5, 30.0], "elements": "O O Si O Si O Si O O O O Si O Si O O Si O O O O O O Si O O O O Si O O O Si Si Si O O Si O O Si O Si O O Si Si O O Si O Si Si O Si Si O O O O O O O O O O O Si O O Si Si O O Hf Hf O O O Hf Hf O O O O Hf Hf O Hf O Hf Hf O O O O O O O Hf Hf O O O O O O O O O Hf Hf O O O Hf Hf O O Hf O Hf O O O O Hf O Hf Hf O Hf Hf O O O O O Hf O Hf O O O Tc Ce O O O Ce Ce O Ce O O O O O Ce Ce O O O O O O O Tc O O O", "tags": "000011001110110101010000001100001000010110110011101011110100011001001010111221221112122122212111212211112111122112121222212221112221122212121221111111111111111111111111111", "positions_angstrom": [[2.664, 7.051, 7.437], [5.564, 3.476, 7.908], [6.219, 0.589, 6.938], [2.446, 10.055, 8.848], [4.1, 3.433, 11.959], [7.306, 9.97, 10.182], [6.163, 3.412, 6.407], [1.375, 8.033, 5.404], [6.59, 0.151, 12.617], [6.725, 6.417, 10.116], [7.359, 8.09, 12.107], [8.824, 4.387, 7.225], [3.024, 7.782, 12.17], [6.24, 1.693, 12.253], [7.292, 1.156, 8.05], [1.986, 5.606, 10.997], [5.41, 6.345, 5.914], [3.869, 7.07, 9.816], [6.736, 7.254, 5.605], [0.19, 10.082, 10.053], [0.376, 8.959, 7.655], [8.032, 5.595, 7.905], [9.531, 3.603, 8.466], [0.558, 3.048, 8.488], [3.46, 4.846, 8.486], [6.916, 9.828, 6.203], [4.635, 1.967, 12.444], [6.545, 1.9, 10.638], [0.179, 8.973, 6.057], [4.008, 6.889, 5.22], [3.392, 2.081, 8.508], [5.607, 4.732, 5.59], [1.39, 4.129, 11.231], [7.649, 8.38, 6.395], [3.836, 6.4, 8.364], [9.908, 4.815, 6.085], [5.872, 1.86, 5.941], [7.552, 9.654, 11.779], [5.21, 6.528, 7.512], [1.429, 7.89, 9.955], [9.978, 0.521, 11.124], [7.77, 8.082, 8.006], [2.564, 7.11, 10.787], [8.994, 6.989, 10.176], [9.162, 8.438, 5.758], [3.307, 0.58, 7.886], [7.864, 6.788, 8.968], [0.951, 6.776, 16.956], [10.364, 4.322, 11.835], [0.934, 4.253, 5.979], [4.842, 4.586, 12.817], [4.21, 3.451, 8.772], [7.527, 1.022, 9.675], [0.462, 1.351, 12.076], [1.095, 9.209, 9.091], [3.298, 8.558, 13.574], [0.987, 2.714, 5.358], [4.399, 3.57, 10.381], [1.383, 4.032, 7.509], [1.86, 5.415, 5.346], [4.829, 0.07, 7.634], [1.202, 3.182, 9.943], [9.02, 1.452, 10.17], [2.594, 0.757, 6.431], [7.766, 3.491, 6.426], [7.573, 0.123, 17.303], [0.278, 0.039, 5.55], [2.464, 6.873, 5.816], [1.298, 1.145, 18.265], [0.528, 1.597, 7.739], [7.817, 6.728, 11.343], [1.073, 1.298, 6.209], [7.183, 4.361, 16.616], [8.81, 5.111, 14.81], [8.616, 5.506, 20.438], [2.34, 8.703, 24.359], [0.87, 8.706, 22.966], [7.699, 3.678, 20.372], [8.841, 8.714, 22.759], [2.342, 1.701, 24.359], [8.885, 8.828, 20.641], [9.433, 1.576, 19.043], [10.021, 7.008, 21.072], [1.194, 10.454, 24.78], [7.167, 5.617, 18.847], [2.341, 5.199, 24.357], [10.258, 3.452, 23.244], [4.669, 5.19, 19.134], [7.595, 5.204, 24.343], [3.639, 6.952, 24.729], [5.004, 6.953, 23.254], [0.843, 1.649, 20.165], [3.638, 10.452, 24.734], [2.42, 3.008, 20.351], [0.44, 3.791, 14.263], [9.766, 8.684, 18.859], [8.841, 1.703, 22.761], [6.376, 7.75, 17.541], [0.873, 5.202, 22.96], [5.002, 10.453, 23.256], [3.36, 4.931, 20.657], [2.097, 4.245, 17.566], [4.888, 10.481, 21.213], [9.583, 5.762, 18.735], [3.587, 8.707, 22.773], [7.413, 7.244, 20.62], [2.807, 4.789, 14.986], [4.85, 3.436, 21.162], [2.984, 7.608, 14.904], [6.116, 8.704, 22.96], [5.005, 3.452, 23.253], [5.734, 6.981, 19.422], [10.129, 3.076, 21.099], [6.119, 1.701, 22.967], [1.784, 5.715, 19.94], [10.26, 6.953, 23.242], [3.421, 8.997, 20.712], [8.892, 6.956, 24.712], [6.448, 10.451, 24.778], [7.594, 8.704, 24.345], [8.844, 5.205, 22.758], [4.928, 7.995, 15.83], [1.194, 3.453, 24.78], [8.89, 10.456, 24.722], [3.59, 1.7, 22.773], [4.643, 9.765, 16.822], [2.884, 0.441, 17.189], [4.888, 8.819, 19.325], [7.596, 1.702, 24.349], [10.256, 10.456, 23.246], [3.639, 3.449, 24.729], [6.022, 10.375, 18.528], [8.28, 1.738, 20.616], [6.119, 5.204, 22.959], [6.449, 3.457, 24.774], [1.197, 6.95, 24.775], [6.462, 1.724, 19.445], [8.889, 3.455, 24.715], [0.717, 7.04, 18.941], [3.59, 5.199, 22.773], [4.001, 1.682, 20.597], [0.872, 1.704, 22.964], [6.45, 6.955, 24.773], [2.379, 0.355, 20.732], [3.334, 4.798, 16.576], [9.653, 0.003, 17.398], [2.128, 9.693, 13.717], [6.306, 6.586, 15.125], [4.227, 1.12, 18.615], [6.53, 4.664, 14.153], [0.812, 8.204, 15.464], [4.822, 8.87, 13.982], [1.332, 1.27, 14.037], [7.494, 10.13, 20.107], [2.464, 3.391, 12.223], [4.633, 3.636, 16.637], [0.392, 6.478, 13.578], [9.187, 8.14, 16.121], [6.301, 3.675, 18.453], [8.108, 6.452, 16.857], [9.086, 10.072, 12.113], [4.425, 6.941, 21.083], [2.009, 8.402, 19.588], [7.002, 2.761, 13.216], [2.711, 1.528, 15.574], [1.632, 9.412, 16.912], [10.448, 0.312, 15.341], [10.022, 5.03, 13.523], [8.133, 5.609, 12.471], [3.956, 6.423, 16.931], [10.005, 0.093, 21.134]]}, "structure_after_r2SCAN": {"cell_angstrom": [10.5, 10.5, 30.0], "elements": "O O Si O Si O Si O O O O Si O Si O O Si O O O O O O Si O O O O Si O O O Si Si Si O O Si O O Si O Si O O Si Si O O Si O Si Si O Si Si O O O O O O O O O O O Si O O Si Si O O Hf Hf O O O Hf Hf O O O O Hf Hf O Hf O Hf Hf O O O O O O O Hf Hf O O O O O O O O O Hf Hf O O O Hf Hf O O Hf O Hf O O O O Hf O Hf Hf O Hf Hf O O O O O Hf O Hf O O O Tc Ce O O O Ce Ce O Ce O O O O O Ce Ce O O O O O O O Tc O O O", "tags": "000011001110110101010000001100001000010110110011101011110100011001001010111221221112122122212111212211112111122112121222212221112221122212121221111111111111111111111111111", "positions_angstrom": [[2.664, 7.051, 7.437], [5.564, 3.476, 7.908], [6.219, 0.589, 6.938], [2.446, 10.055, 8.848], [3.99, 3.382, 11.968], [7.254, 9.92, 10.168], [6.163, 3.412, 6.407], [1.375, 8.033, 5.404], [6.515, 0.091, 12.594], [6.679, 6.436, 10.077], [7.372, 8.043, 12.122], [8.824, 4.387, 7.225], [2.865, 7.818, 12.092], [6.151, 1.636, 12.233], [7.292, 1.156, 8.05], [1.951, 5.58, 10.968], [5.41, 6.345, 5.914], [3.845, 7.066, 9.817], [6.736, 7.254, 5.605], [0.18, 10.045, 10.056], [0.376, 8.959, 7.655], [8.032, 5.595, 7.905], [9.531, 3.603, 8.466], [0.558, 3.048, 8.488], [3.46, 4.846, 8.486], [6.916, 9.828, 6.203], [4.541, 1.906, 12.412], [6.467, 1.84, 10.623], [0.179, 8.973, 6.057], [4.008, 6.889, 5.22], [3.392, 2.081, 8.508], [5.607, 4.732, 5.59], [1.313, 4.126, 11.212], [7.649, 8.38, 6.395], [3.836, 6.4, 8.364], [9.908, 4.815, 6.085], [5.872, 1.86, 5.941], [7.504, 9.615, 11.765], [5.21, 6.528, 7.512], [1.376, 7.836, 9.861], [9.91, 0.505, 11.054], [7.77, 8.082, 8.006], [2.497, 7.084, 10.726], [8.965, 6.969, 10.169], [9.162, 8.438, 5.758], [3.307, 0.58, 7.886], [7.847, 6.787, 8.95], [0.339, 6.68, 16.809], [10.28, 4.384, 11.731], [0.934, 4.253, 5.979], [4.659, 4.508, 12.909], [4.21, 3.451, 8.772], [7.46, 0.978, 9.664], [0.354, 1.434, 11.946], [1.093, 9.207, 9.073], [3.087, 8.614, 13.474], [0.987, 2.714, 5.358], [4.342, 3.559, 10.401], [1.383, 4.032, 7.509], [1.86, 5.415, 5.346], [4.829, 0.07, 7.634], [1.208, 3.161, 9.933], [8.954, 1.415, 10.108], [2.594, 0.757, 6.431], [7.766, 3.491, 6.426], [7.111, 0.05, 16.997], [0.278, 0.039, 5.55], [2.464, 6.873, 5.816], [0.819, 1.061, 18.014], [0.528, 1.597, 7.739], [7.769, 6.701, 11.297], [1.073, 1.298, 6.209], [6.968, 3.849, 16.297], [8.577, 5.399, 14.722], [7.968, 5.387, 20.191], [1.754, 8.518, 24.08], [0.284, 8.521, 22.687], [7.122, 3.567, 20.078], [8.254, 8.529, 22.48], [1.756, 1.516, 24.08], [8.281, 8.68, 20.362], [8.928, 1.423, 18.78], [9.426, 6.841, 20.787], [0.608, 10.269, 24.501], [6.576, 5.548, 18.386], [1.755, 5.014, 24.078], [9.672, 3.267, 22.965], [4.136, 4.955, 18.828], [7.008, 5.019, 24.064], [3.053, 6.767, 24.45], [4.418, 6.768, 22.974], [0.294, 1.492, 19.91], [3.052, 10.267, 24.455], [1.847, 2.857, 20.124], [-0.122, 3.637, 14.157], [9.024, 8.36, 18.515], [8.255, 1.518, 22.482], [6.04, 7.998, 17.467], [0.287, 5.017, 22.682], [4.416, 10.268, 22.977], [2.848, 4.73, 20.392], [1.897, 4.168, 17.49], [4.308, 10.303, 20.928], [9.011, 5.56, 18.523], [3.0, 8.522, 22.494], [6.786, 7.082, 20.306], [2.249, 5.062, 15.004], [4.313, 3.241, 20.888], [2.774, 7.625, 14.774], [5.53, 8.519, 22.681], [4.419, 3.267, 22.974], [5.095, 6.843, 19.057], [9.529, 2.88, 20.833], [5.532, 1.516, 22.688], [1.252, 5.544, 19.756], [9.673, 6.768, 22.963], [2.83, 8.83, 20.443], [8.305, 6.771, 24.432], [5.862, 10.266, 24.499], [7.007, 8.52, 24.066], [8.258, 5.02, 22.479], [4.671, 8.014, 15.69], [0.608, 3.268, 24.501], [8.303, 10.271, 24.443], [3.004, 1.515, 22.494], [4.218, 9.772, 16.585], [2.448, 0.401, 17.003], [4.216, 8.675, 19.005], [7.01, 1.517, 24.07], [9.67, 10.271, 22.967], [3.052, 3.264, 24.45], [5.559, 10.189, 18.234], [7.759, 1.597, 20.334], [5.532, 5.019, 22.68], [5.863, 3.272, 24.495], [0.61, 6.766, 24.496], [6.088, 1.59, 19.037], [8.303, 3.27, 24.436], [0.148, 6.842, 18.832], [3.004, 5.014, 22.494], [3.409, 1.512, 20.362], [0.286, 1.519, 22.685], [5.864, 6.77, 24.494], [1.806, 0.182, 20.458], [2.996, 4.932, 16.487], [9.178, -0.05, 17.064], [1.904, 9.722, 13.624], [6.066, 6.521, 15.276], [3.779, 1.061, 18.393], [6.256, 4.429, 14.374], [0.544, 8.086, 15.259], [4.619, 8.906, 13.868], [1.066, 1.324, 13.934], [6.913, 9.989, 19.887], [2.348, 3.368, 12.237], [4.369, 3.889, 16.159], [0.274, 6.294, 13.5], [8.878, 8.32, 15.798], [5.858, 3.503, 18.133], [7.883, 6.73, 16.821], [9.035, 10.074, 12.075], [3.877, 6.748, 20.763], [1.312, 8.3, 19.404], [6.906, 2.693, 13.205], [2.426, 1.616, 15.489], [1.22, 9.34, 16.684], [10.093, 0.454, 15.16], [9.686, 5.001, 13.409], [8.056, 5.492, 12.343], [3.641, 6.569, 16.95], [9.436, -0.106, 20.831]]}, "run_times": ["melt and quench of 2 cells with the learned potential PET-MAD, 64 runs (171 atoms): 2,659 to 7,281 s each on 4 vCPUs (AMD EPYC, Intel Xeon).", "r²SCAN relaxation, 127 runs (171 atoms): 703 to 15,956 s each on 16 vCPUs (AMD EPYC, Intel Xeon).", "HSE06 single point, 4 runs (171 atoms): 905 to 3,491 s each on 16 vCPUs (AMD EPYC, Intel Xeon).", "r²SCAN relaxation, with no result as it passed its time limit: 21,604 s on 16 vCPUs (AMD EPYC)."]}